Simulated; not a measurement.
{"formula": "BaBeCl4", "space_group": "Pnna", "property": "spin–orbit splittings at the band edges", "method": {"name": "r²SCAN with spin–orbit coupling", "program": "dft", "known_error": "In our tests on 11 semiconductors with no atom heavier than tellurium, r²SCAN's split-off energies were typically 5% under the measured ones (in Carrier and Wei, arXiv:cond-mat/0403409), while its gaps are usually too narrow, and its spin splittings have had only one test against measurement (Sakano et al., arXiv:1205.3005)."}, "notes": ["The bands, and so the gap, were made self-consistent with spin–orbit coupling, with no atom moved.", "The crystal has an inversion, which with time reversal keeps every level twofold, so no band's spins are split.", "The remaining notes are on the crystal's structure and ground state.", "The gap of a halide in r²SCAN+rVV10 is typically 25 to 35% too narrow, by our tests."], "structure": {"cell": {"a": 6.908, "b": 9.678, "c": 9.265}, "sites": [["Ba", "4d", 0.1796, 0.25, 0.25], ["Be", "4c", 0.25, 0, 0.6818], ["Cl", "8e", 0.0162, 0.0382, 0.8111], ["Cl", "8e", 0.1812, 0.667, 0.9389]], "relaxed_in": "r²SCAN+rVV10", "starting_structure": "a guess, made by putting other elements into another crystal's structure, and relaxing or resizing it with learned potentials"}, "values": {"r²SCAN_gap_without_the_coupling_eV": 6.01, "r²SCAN_gap_with_the_coupling_eV": 6.01, "valence_top_at": "Γ", "conduction_bottom_at": "Γ", "valence_spin_splitting_meV": 0, "valence_spin_splitting_coefficient_α_eV_Å": 0, "conduction_spin_splitting_meV": 0, "conduction_spin_splitting_coefficient_α_eV_Å": 0}, "ground_state": {"method": "r²SCAN+rVV10", "program": "dft", "energy_above_hull_meV_per_atom": 6, "magnetic_order": "none"}, "notes_on_the_results": {"notes": ["Without the coupling, neither edge is a threefold level that lies clear of the other bands, so no split-off energy is given.", "The remaining notes are on the crystal's structure and ground state.", "The crystal lies 6 meV per atom above another structure of this formula, one built by analogy with a form of SrBeF₄, in space group P2_1/c."]}, "run_times": {"this_property": ["r²SCAN single point (24 atoms, 16 k-points): 19 s on 4 vCPUs (Intel Xeon).", "r²SCAN single point (24 atoms, 72 k-points): 12 s on 16 vCPUs (Intel Xeon).", "r²SCAN single point with band energies (24 atoms, 16 k-points, bands at 54 k-points): 16 s on 16 vCPUs (Intel Xeon).", "r²SCAN single point with band energies (24 atoms, 16 k-points, bands at 4 k-points): 38 s on 4 vCPUs (Intel Xeon).", "r²SCAN+SOC single point with band energies (24 atoms, 16 k-points, with a search for the band edges over many further k-points): 37 s on 16 vCPUs (Intel Xeon).", "Together these used 21 vCPU-minutes."]}}